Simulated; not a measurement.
{"formula": "CaTi2O(PO4)2", "space_group": "Pnma", "property": "Bader charges", "method": {"name": "r²SCAN+U (U = 1.4 eV on Ti), with Bader's analysis of the density", "program": "our DFT code", "known_error": "In our tests on over 100 crystals, our DFT code's and VASP's mean charges of an element differed by 0.01 e in the median, and by about 0.3 e at most, in perchlorates, where our DFT code's match a calculation with all the electrons."}, "notes": ["Sites are numbered by element in the order of the structure's list, and are given only where an element's atoms differ by 0.05 e or more.", "A Bader charge is not an oxidation state: in a salt it's usually smaller, and in an alloy it also counts how the atoms share the space.", "Our own script averages the atoms' charges, and gives any maximum of the density on a bond between two like atoms of a non-metal or metalloid to those atoms.", "The remaining notes are on the crystal's structure and ground state.", "r²SCAN+U can choose the wrong magnetic order, or give one to a crystal that really has none.", "A U can give moments to a compound with one d electron that really has none, as it does the metal SrVO₃, and VO₂, whose ions really pair."], "caution": "The crystal's structure or ground state is in some doubt; see the notes after the results.", "values": {"mean_charges_e": {"Ca": 1.69, "Ti": 2.11, "P": 3.89, "O": -1.52}, "charges_of_unlike_sites_e": {"O1": -1.54, "O2": -1.31, "O3": -1.55, "O4": -1.55, "O5": -1.53, "O6": -1.54, "O7": -1.55}, "mean_basin_volumes_Å3": {"Ca": 12.6, "Ti": 8.5, "P": 2.7, "O": 15.3}}, "structure": {"cell": {"a": 14.327, "b": 6.551, "c": 7.379}, "sites": [["Ca", "4c", 0.2192, 0.25, 0.1071], ["Ti", "4a", 0, 0, 0], ["Ti", "4c", 0.12, 0.25, 0.6516], ["P", "4c", 0.3113, 0.25, 0.6203], ["P", "4c", 0.4296, 0.25, 0.1377], ["O", "4c", 0.007, 0.25, 0.499], ["O", "4c", 0.065, 0.25, 0.8845], ["O", "4c", 0.24, 0.25, 0.464], ["O", "4c", 0.2524, 0.25, 0.7937], ["O", "4c", 0.4756, 0.25, 0.3301], ["O", "8d", 0.1268, 0.5565, 0.1144], ["O", "8d", 0.1356, 0.5647, 0.6258]], "relaxed_in": "r²SCAN+U (U = 1.4 eV on Ti)", "starting_structure": "a calculated one from the Materials Project"}, "ground_state": {"method": "r²SCAN+U", "program": "our DFT code", "energy_above_hull_meV_per_atom": 0, "magnetic_order": "ferromagnetic", "kind_of_order_is_decided_in_this_method": false}, "notes_on_the_results": {"notes": ["The remaining notes are on the crystal's structure and ground state.", "The magnetic order is undecided, since the lowest states are too close to rank with confidence."]}, "run_times": {"this_property": ["Our DFT code, r²SCAN+U single point with Bader charges (56 atoms, 60 k-points, spin-polarised): 84 s on 16 vCPUs (AMD EPYC)."]}}